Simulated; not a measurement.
{"formula": "Sn(NH3)2F4", "space_group": "P2_1/c", "property": "relaxed structure and formation energy", "method": {"name": "r²SCAN+rVV10", "program": "dft", "known_error": "On molecular and organic crystals with hydrogen in our tests, none with a Hubbard U, it put 14 formation energies 0.1 eV per atom below their measured enthalpies, and made volumes 5% too small, on average. Its competing phases and elements may have used any of our builds. Put on one zero, their energies agreed within 0.13 meV per atom in nine of ten, but about one magnetic run in fifty ended in another state."}, "notes": ["A learned potential took the relaxation's first steps, and DFT finished it. No distortion of lower symmetry was looked for, except any that an order of spins or orbitals brings, so the crystal may be unstable against one.", "The values with spin–orbit coupling rest on a further run, with no atom moved. All the others leave it out.", "The hull is built from a list of measured and predicted phases of these elements, in the same method. Most of those were relaxed by a learned potential and then loosely by DFT, which in a few left the potential's cell as it was.", "The formation energy leaves out zero-point energy, which matters with so much hydrogen, and in our tests those of compounds rich in N–H bonds lay 0.06 to 0.19 eV per atom below their measured enthalpies.", "The cohesive energy is relative to free atoms, and not to free molecules.", "A label such as H1 counts that element's sites, in the structure's order.", "Our list of phases has no other structure of this formula, so none was compared.", "In a crystal of molecules, the gap in r²SCAN+rVV10 was typically 35 to 45% narrower than by G₀W₀ in our tests."], "values": {"formation_energy_eV_per_atom": -1.408, "energy_above_hull_meV_per_atom": 0, "cohesive_energy_eV_per_atom": 3.76, "band_gap_eV": 5.92, "gap_is_direct": true, "least_direct_gap_eV": 5.92, "density_g_per_cm3": 3.24, "volume_Å3_per_atom": 9.03, "magnetic_order": "none", "formation_energy_with_spin_orbit_eV_per_atom": -1.406, "band_gap_with_spin_orbit_eV": 5.92, "least_direct_gap_with_spin_orbit_eV": 5.92, "dimensions_of_bonding": 0, "is_polar": false, "nearest_neighbours_Å": {"N–H": 1.02, "H–F": 1.84, "Sn–F": 1.97}, "neighbours": {"Sn": "4 F (2 at 1.97 and 2 at 1.99 Å) and 2 N at 2.14 Å [SnF₄N₂ octahedron]", "N": "3 H at 1.02 Å and 1 Sn at 2.14 Å", "H1 and H2": "1 N at 1.02 Å, facing 1 F at 1.84 to 1.95 Å (N–H···F 148 to 165°)", "H3": "1 N at 1.02 Å, facing 1 F at 2.08 Å (N–H···F 122°)", "F1": "1 H at 1.84 Å (bonded to another atom) and 1 Sn at 1.99 Å", "F2": "1 Sn at 1.97 Å"}, "lowest_mixture_of_other_formulas": [{"formula": "(NH4)2SnF6", "space_group": "P-3m1", "share_of_atoms": 0.654, "formation_energy_eV_per_atom": -1.547, "structure_is_from": "the Materials Project"}, {"formula": "Sn(NH2)2F2", "space_group": "C2/m", "share_of_atoms": 0.346, "formation_energy_eV_per_atom": -1.113, "structure_is_from": "the Materials Project"}], "energy_above_that_mixture_meV_per_atom": -11}, "structure": {"cell": {"a": 5.057, "b": 6.049, "c": 8.451, "beta": 114.73}, "sites": [["Sn", "2a", 0, 0, 0], ["N", "4e", 0.2699, 0.2111, 0.5653], ["H", "4e", 0.205, 0.1133, 0.4565], ["H", "4e", 0.2479, 0.1266, 0.6636], ["H", "4e", 0.4839, 0.2521, 0.1014], ["F", "4e", 0.0096, 0.5065, 0.7381], ["F", "4e", 0.3424, 0.6968, 0.5791]], "relaxed_in": "r²SCAN+rVV10", "before_relaxation": {"source": "a calculated one from the Materials Project", "space_group": "P2_1/c", "cell": {"a": 5.246, "b": 6.384, "c": 8.463, "beta": 113.73}, "sites": [["Sn", "2a", 0, 0, 0], ["N", "4e", 0.2634, 0.2241, 0.5585], ["H", "4e", 0.184, 0.1229, 0.455], ["H", "4e", 0.2719, 0.1509, 0.6688], ["H", "4e", 0.4614, 0.2352, 0.0718], ["F", "4e", 0.0086, 0.5013, 0.741], ["F", "4e", 0.3368, 0.6873, 0.5757]]}}, "notes_on_the_results": {"notes": ["The strongest bonds, judged by their lengths, form separate SnN₂H₆F₄ groups, and the shortest contact between those is H–F at 1.84 Å. Between atoms other than H it is N–F at 2.76 Å.", "The formation energy is relative to grey Sn, N₂ molecules, H₂ molecules and F₂ molecules.", "No moments survive from a start with parallel spins.", "The band gap is direct, at Γ."]}, "run_times": {"relaxation_and_ground_state": ["r²SCAN+rVV10 single point (26 atoms, 36 k-points, spin-polarised): 7 s on 16 vCPUs (AMD EPYC).", "r²SCAN+rVV10 single point (26 atoms, 24 k-points): 9 s on 4 vCPUs (AMD EPYC).", "r²SCAN+rVV10 relaxation, 2 runs (26 atoms): 8 s (144 k-points, 2 steps) and 15 s (36 k-points, 10 steps) on 16 vCPUs (AMD EPYC).", "r²SCAN+rVV10 single point with band energies, 2 runs (26 atoms, 40 k-points): 7 s (bands at 15 k-points) and 10 s (bands at 98 k-points) on 16 vCPUs (AMD EPYC).", "r²SCAN+rVV10+SOC single point with band energies (26 atoms, 24 k-points, bands at 12 k-points): 9 s on 16 vCPUs (AMD EPYC).", "Together these used 16 vCPU-minutes."]}}